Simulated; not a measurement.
{"formula": "Zn3BeS4", "space_group": "I-42m", "property": "doping limits", "method": {"name": "r²SCAN supercells of the charged native defects, at one k-point, corrected for their size, and set against HSE06's band edges", "program": "VASP 6.6.1, with our DFT code for the band edges and the permittivity, and pydefect 0.10.1 for the correction", "known_error": "Where two crystals' limits differed by 0.75 eV or more, the one with the lower value had reached the higher measured carrier density in 26 of 26 p-type pairs, mostly against three oxides, and 36 of 47 n-type ones, and in wide gaps the limits can be too hopeful by 0.7 eV or more."}, "notes": ["The limits are from vacancies of Zn, Be and S; interstitial Zn, Be and S; the antisites S on Zn, S on Be, Zn on S and Be on S. Net charges are in brackets, with any spin. With its electrons paired, each is taken at its usual charges, or, if it has none, at growing charges of both signs, up to one that is too great for it, and beyond 4 only as far as its ions' full charges lead. Unpaired electrons are tried where one of those states has a level for them. A listed state needn't be the defect's stable one anywhere in the gap, and at a high charge may include carriers that the host traps beside it. The supercell has 48 atoms, and its images lie 9.8 Å apart. There, at one mean-value k-point, away from Γ, VASP relaxed 64 defect structures with PBEsol, and then, with r²SCAN, each defect's best at each charge that it held. A relaxation stops, often at its first step in the second functional, once it is predicted to gain under 4 meV more in the first or 8 meV in the second, and that gain is counted. One that runs out of steps may have up to 50 meV left. The size correction (after Kumagai and Oba) uses a static permittivity of 8.2 to 8.3 by axis.", "A limit is the Fermi level at which the first of these native defects costs nothing, and says nothing of whether a dopant dissolves or is shallow.", "The remaining notes are on the crystal's structure and ground state.", "The gap in r²SCAN is typically 20 to 30% too narrow, by our tests."], "caution": "Some of these results are doubtful; see the notes after them.", "values": {"host_band_gap_eV": 4.0, "p_type_limit_above_valence_band_eV": -0.21, "n_type_limit_below_conduction_band_eV": 0.7, "growth_for_these_limits": "the best for each doping"}, "structure": {"cell": {"a": 5.262, "c": 10.485}, "sites": [["Zn", "2a", 0, 0, 0], ["Zn", "4d", 0, 0.5, 0.25], ["Be", "2b", 0, 0, 0.5], ["S", "8i", 0.2329, 0.2329, 0.382]], "relaxed_in": "r²SCAN", "starting_structure": "a calculated one from the Alexandria database"}, "ground_state": {"method": "r²SCAN", "program": "our DFT code", "energy_above_hull_meV_per_atom": 12, "magnetic_order": "none"}, "notes_on_the_results": {"notes": ["Aligned by the mean electrostatic potential, HSE06's valence-band top lies 0.46 eV below r²SCAN's, and its conduction-band bottom 0.16 eV above r²SCAN's, whose gap is 3.38 eV with the supercell's settings. The chemical potentials are bounded by the crystal's competing phases, calculated in our DFT code with r²SCAN at 0 K. Any lower form of its own formula is ignored. These energies put the crystal 12 meV per atom above its competing phases of other formulas, which is within the functional's error, so it is taken as level with them, which narrows the chemical potentials' range or fixes them.", "p-type limit: −0.21 eV, counted from the valence-band top into the gap, and so inside the band. Only with the Fermi level there would interstitial Be (2+) cost nothing. In a gap this wide, the error in that edge leaves it open whether p-type doping is hindered. This is with chemical potentials, counted from the elements at 0 K, of −1.96 eV for Zn, −2.44 eV for Be and 0.00 eV for S, in equilibrium with elemental S, solid BeS from the Materials Project and solid ZnS from the Materials Project.", "In that growth, with the Fermi level at the valence-band top, the formation energies, in the order in which the donors would pin it, are 0.42 eV for interstitial Be (2+), 0.72 eV for the S vacancy (2+), 0.86 eV for interstitial Zn (2+), 1.97 eV for S on Be (3+, spin 1/2), 1.40 eV for S on Zn (2+), 2.90 eV for Be on S (4+), 3.02 eV for S on Be (4+), 1.58 eV for S on Be (2+), 3.70 eV for Zn on S (4+), 3.58 eV for Zn on S (3+, spin 1/2), 3.66 eV for Be on S (3+, spin 1/2), 1.53 eV for S on Zn (+, spin 1/2), 3.27 eV for Zn on S (2+), 1.81 eV for S on Be (+, spin 1/2), 3.96 eV for Be on S (2+), 2.67 eV for the S vacancy (+, spin 1/2), 3.89 eV for interstitial Be (+, spin 1/2), 3.89 eV for interstitial Zn (+, spin 1/2), 5.12 eV for Zn on S (+, spin 1/2) and 6.13 eV for Be on S (+, spin 1/2). Where a defect costs more at a greater charge, by these energies it never takes that charge with the Fermi level in the gap. Interstitial Be (2+) has 4 S at 2.14 Å.", "n-type limit: 0.70 eV, counted from the conduction-band bottom into the gap. With the Fermi level there, the Zn vacancy (2−) costs nothing. This is with chemical potentials, counted from the elements at 0 K, of 0.00 eV for Zn, −0.48 eV for Be and −1.96 eV for S, in equilibrium with elemental Zn, solid BeS from the Materials Project and solid ZnS from the Materials Project.", "In that growth, with the Fermi level at the conduction-band bottom, the formation energies, in the order in which the acceptors would pin it, are −1.39 eV for the Zn vacancy (2−), −1.29 eV for the Be vacancy (2−), 0.61 eV for the S vacancy (2−), 1.26 eV for the S vacancy (3−, spin 1/2), 2.87 eV for Zn on S (3−, spin 1/2), 1.97 eV for Zn on S (2−), 3.18 eV for Be on S (3−, spin 1/2), 4.35 eV for Zn on S (4−), 4.49 eV for Be on S (4−), 4.68 eV for S on Be (4−), 1.33 eV for the S vacancy (−, spin 1/2), 2.72 eV for Be on S (2−), 4.36 eV for S on Be (3−, spin 1/2), 3.06 eV for S on Be (2−), 3.39 eV for interstitial S (2−), 1.79 eV for the Be vacancy (−, spin 1/2), 1.80 eV for the Zn vacancy (−, spin 1/2), 2.22 eV for Zn on S (−, spin 1/2), 3.21 eV for Be on S (−, spin 1/2), 4.34 eV for interstitial S (−, spin 1/2) and 4.74 eV for S on Be (−, spin 1/2). Where a defect costs more at a greater charge, by these energies it never takes that charge with the Fermi level in the gap. For a lower form of S on Be (4−) there is only a rough estimate from PBEsol, by which it would pin the Fermi level later. Around the Zn vacancy (2−), its 4 nearest S (at first 2.34 Å away) move about 0.05 Å inwards.", "HSE06 often falls short in a gap this wide. DD-RSH-CAM, a hybrid whose exact exchange follows the crystal's screening in r²SCAN, puts the band edges 4.7 eV apart, by our DFT code and without spin–orbit coupling. With its edges in place of HSE06's, the same defects would give a p-type limit of 0.20 eV and an n-type limit of 0.96 eV. In our tests on four oxides and nitrides, published n-type limits lay within about 0.2 eV of DD-RSH-CAM's, and three p-type ones between the two hybrids'.", "S on Zn (4+) and S on Zn (3+) are left out, since each doesn't hold that charge here, and takes electrons from the valence band or from distant atoms. Whether a defect holds a charge was tested only in PBEsol or r²SCAN, so a state that is left out might be held with the Fermi level between r²SCAN's band edge and HSE06's. The p-type limit lies beyond r²SCAN's own band edge, so such a state could pin the Fermi level sooner. A hole or an electron in a wide orbital that is made of a band's own states is taken to move with that band's edge from r²SCAN to HSE06. The formation energies above include that change, which is 0.46 eV for the Zn vacancy (−, spin 1/2) and 0.46 eV for the Be vacancy (−, spin 1/2)."]}, "run_times": {"this_property": ["Our DFT code, r²SCAN single point (8 atoms, 75 k-points): 5 s on 4 vCPUs (AMD EPYC).", "Our DFT code, HSE06 single point with band energies (8 atoms, 32 k-points, bands at 1 k-point): 16 s on 16 vCPUs (AMD EPYC).", "Our DFT code, r²SCAN single point with band energies (8 atoms, 147 k-points, bands at 4 k-points): 6 s on 4 vCPUs (AMD EPYC).", "Our DFT code, r²SCAN DFPT Γ-point phonons, permittivity and Born charges with their ground state (8 atoms, 75 k-points, further k-points of its own for the field's response): 39 s on 4 vCPUs (AMD EPYC).", "pydefect, finite-size charge corrections, 105 runs: 1 to 3 s each on 4 vCPUs, summing to 3.4 min.", "Our DFT code, r²SCAN DFPT permittivity and Born charges with their ground state (8 atoms, 75 k-points, further k-points of its own for the field's response): 20 s on 4 vCPUs (Intel Xeon).", "Our DFT code, RPA@r²SCAN dielectric matrix at one q-point with its ground state (8 atoms, 9 k-points, 1,303 empty bands, 150 eV screening cutoff): 30 s on 16 vCPUs (AMD EPYC).", "Our DFT code, DD-RSH-CAM single point (8 atoms, 32 k-points): 13 s on 16 vCPUs (AMD EPYC).", "Our DFT code, DD-RSH-CAM's screened stand-in single point with band energies (8 atoms, 32 k-points, bands at 1 k-point): 21 s on 16 vCPUs (AMD EPYC).", "Its runs, timed or not, include those on the perfect crystal, and any on an element, but not those behind its hull of competing phases."]}}